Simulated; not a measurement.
{"formula": "LaCoC", "space_group": "P2_1/c", "property": "plasma frequency and Fermi velocity", "method": {"name": "r²SCAN", "program": "The DFT code and BoltzTraP2 26.3.1", "known_error": "In our tests on 28 metals, its plasma frequencies missed the measured ones by 13% in the median and were mostly too high, most of all in the magnets Fe and FeSn, at 1.7 and 2.6 times the measured."}, "notes": ["BoltzTraP2 interpolated the bands from 840 irreducible k-points. The sums over the Fermi surface are at 300 K, without spin–orbit coupling. The plasma frequency is Drude's, unscreened. All electrons are taken to have one mean free path λ, which isn't calculated. Correlations that make electrons heavier are left out.", "The remaining notes are on the crystal's structure and ground state.", "r²SCAN puts the magnetic metals Cr, Fe and Co too low in energy beside many of their compounds, so one that has been made can seem unstable, most of all where that element is among its competing phases."], "caution": "Some of these results are doubtful; see the notes after them.", "structure": {"cell": {"a": 5.335, "b": 6.248, "c": 6.501, "beta": 120.38}, "sites": [["La", "4e", 0.1656, 0.042, 0.3387], ["Co", "4e", 0.4393, 0.6197, 0.6016], ["C", "4e", 0.4468, 0.6697, 0.3114]], "relaxed_in": "r²SCAN", "starting_structure": "a calculated one from the Alexandria database"}, "values": {"plasma_frequency_eV": 0.76, "rms_fermi_velocity_1e5_m_per_s": 1.5, "resistivity_times_mean_free_path_1e-16_ohm_m2": 143, "lowest_plasma_frequency_eV": 0.48, "highest_plasma_frequency_eV": 0.89, "resistivity_times_mean_free_path_along_best_axis_1e-16_ohm_m2": 114, "resistivity_times_mean_free_path_along_worst_axis_1e-16_ohm_m2": 281}, "ground_state": {"method": "r²SCAN", "program": "dft", "energy_above_hull_meV_per_atom": 25, "magnetic_order": "none"}, "notes_on_the_results": {"notes": ["The plasma frequency is 0.89 eV along b, 0.86 along [10−1] and 0.48 at 14° from [101], with a root mean square of 0.76. On their own k-mesh, these sums have 0.15 states per eV and atom at the Fermi level.", "The resistivity times λ is 114 × 10⁻¹⁶ Ω m² at 4° from [10−1], 115 along b and 281 at 17° from [101], with a harmonic mean of 143.", "In this method it has few carriers, whose number rests on a slight overlap of the bands, so these figures are only rough.", "The remaining notes are on the crystal's structure and ground state.", "The ground state's bands, in r²SCAN, touch or overlap only slightly, and that functional can close a real gap."]}, "run_times": {"this_property": ["r²SCAN single point with band energies, 5 runs (12 atoms, 240 k-points): from 15 s (bands at 126 k-points) to 31 s (bands at 840 k-points) on 16 vCPUs (AMD EPYC), summing to 1.7 min.", "BoltzTraP2, band interpolation and Boltzmann transport, 3 runs (12 atoms, 5 bands): from 3 s (126 irreducible k-points) to 5 s (840 irreducible k-points) on 4 vCPUs (AMD EPYC), summing to 11 s.", "Together these used 28 vCPU-minutes."]}}